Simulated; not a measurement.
{"formula": "BaAg2SnS4", "space_group": "I222", "property": "Seebeck coefficient against doping and temperature", "of": {"carriers": "electrons"}, "method": {"name": "Boltzmann equation at a constant relaxation time, on HSE06's bands with spin–orbit coupling, as our own script fitted them to its levels and r²SCAN's", "program": "The DFT code and BoltzTraP2 26.3.1", "known_error": "In our tests on 16 doped crystals with gaps under 1 eV in r²SCAN, it missed 66 measured coefficients by 20 μV/K in the median, and nine in ten by under 70."}, "notes": ["BoltzTraP2 interpolated the bands from 151 k-points that symmetry leaves distinct, and misses further points near the edges by about 1 meV.", "Each mass is that of one parabolic band with as many electrons and the same conductivity or Seebeck coefficient.", "The values without an axis are for grains of all orientations side by side.", "While one sign of carrier conducts, the coefficient depends on how the relaxation time changes with energy, and not on its length. The second set of values has scattering in proportion to the density of states, which in doped crystals missed measurements by more, nearly always falling short, and sometimes had the wrong sign.", "The highest power factor is sought among the dopings of 10¹⁷ to 10²¹ per cm³ that give the coefficient the carriers' own sign, and leave the Fermi level within 0.5 eV of the gap.", "Doping only moves the Fermi level in the static crystal's bands, which is crude at 10²¹ per cm³. Phonon drag and polarons are left out, and whether the crystal can be so doped or so heated isn't calculated.", "The remaining notes are on the crystal's structure and ground state.", "r²SCAN puts Cu's and Ag's filled d levels too high, so such a compound's gap is typically 0.6 to 1.1 eV too narrow, and can close."], "caution": "Some of these results are doubtful; see the notes after them.", "structure": {"cell": {"a": 6.862, "b": 7.232, "c": 8.188}, "sites": [["Ag", "4i", 0, 0, 0.3134], ["Ba", "2b", 0.5, 0, 0], ["Sn", "2d", 0, 0.5, 0], ["S", "8k", 0.2031, 0.3088, 0.1701]], "relaxed_in": "r²SCAN", "starting_structure": "a measured one from the Crystallography Open Database"}, "values": {"net_doping_per_cm3": [1e+18, 1e+19, 1e+20, 1e+21], "seebeck_coefficient_microvolt_per_K": {"300 K": [-347, -163, -46, null], "600 K": [-438, -245, -89, null], "900 K": [-494, -299, -128, null]}, "seebeck_coefficient_with_scattering_by_density_of_states_microvolt_per_K": {"300 K": [-295, -121, -21, null], "600 K": [-384, -193, -46, null], "900 K": [-434, -240, -70, null]}, "seebeck_coefficient_by_axis_microvolt_per_K": {"a": {"300 K": [-348, -164, -48, null], "600 K": [-440, -248, -92, null], "900 K": [-497, -302, -130, null]}, "b": {"300 K": [-345, -162, -43, null], "600 K": [-434, -242, -83, null], "900 K": [-487, -292, -118, null]}, "c": {"300 K": [-347, -163, -47, null], "600 K": [-439, -246, -92, null], "900 K": [-497, -302, -134, null]}}, "conductivity_over_relaxation_time_1e18_per_ohm_m_s": {"300 K": [0.088, 0.87, 7.4, null], "600 K": [0.083, 0.82, 7.1, null], "900 K": [0.076, 0.75, 6.6, null]}, "conductivity_over_relaxation_time_by_axis_1e18_per_ohm_m_s": {"a": {"300 K": [0.12, 1.2, 11, null], "600 K": [0.12, 1.1, 10, null], "900 K": [0.11, 1.1, 9.4, null]}, "b": {"300 K": [0.083, 0.81, 6.7, null], "600 K": [0.076, 0.75, 6.3, null], "900 K": [0.068, 0.67, 5.7, null]}, "c": {"300 K": [0.061, 0.59, 5.1, null], "600 K": [0.057, 0.56, 5.0, null], "900 K": [0.052, 0.52, 4.6, null]}}, "undoped_seebeck_coefficient_microvolt_per_K": {"900 K": -139}, "undoped_seebeck_coefficient_with_scattering_by_density_of_states_microvolt_per_K": {"900 K": -365}, "undoped_seebeck_coefficient_by_axis_microvolt_per_K": {"a": {"900 K": -247}, "b": {"900 K": 36}, "c": {"900 K": -209}}, "undoped_conductivity_over_relaxation_time_1e18_per_ohm_m_s": {"900 K": 0.00061}, "undoped_conductivity_over_relaxation_time_by_axis_1e18_per_ohm_m_s": {"a": {"900 K": 0.00079}, "b": {"900 K": 0.00065}, "c": {"900 K": 0.0004}}, "undoped_carriers_of_each_sign_per_cm3": {"900 K": 4700000000000000.0}, "fermi_level_above_the_conduction_band_bottom_eV": {"300 K": [-0.04, 0.04, 0.22, null], "600 K": [-0.13, 0.0, 0.21, null], "900 K": [-0.25, -0.07, 0.18, null]}, "conductivity_mass_in_electron_masses": {"300 K": [0.32, 0.33, 0.38, null], "600 K": [0.34, 0.35, 0.39, null], "900 K": [0.37, 0.38, 0.43, null]}, "seebeck_mass_in_electron_masses": {"300 K": [0.32, 0.32, 0.34, null], "600 K": [0.33, 0.33, 0.34, null], "900 K": [0.33, 0.34, 0.35, null]}, "highest_power_factor_over_relaxation_time_1e10_W_per_m_K2_s": {"300 K": 2.4, "600 K": 6.3, "900 K": 11}, "doping_at_that_power_factor_per_cm3": {"300 K": 2e+19, "600 K": 4e+19, "900 K": 7e+19}, "seebeck_coefficient_at_that_power_factor_microvolt_per_K": {"300 K": -134, "600 K": -138, "900 K": -147}, "gap_of_these_bands_eV": 1.38}, "ground_state": {"method": "r²SCAN", "program": "dft", "energy_above_hull_meV_per_atom": 0, "magnetic_order": "none"}, "notes_on_the_results": {"notes": ["The bands are r²SCAN's, corrected by a fit to HSE06's own levels at 41 k-points. Near the edges the fit misses a point that is left out of it by about 1 meV, on average.", "The bands have a gap of 1.38 eV, against a gap of 0.81 eV in r²SCAN with spin–orbit coupling.", "Within 0.3 eV of their bottom, the conduction bands have minima at Γ (one valley).", "The undoped values hang on the gap, and the coefficient above all on the assumption that electrons and holes have the same relaxation time. At 900 K they hold only for a perfect crystal, since a real one's defects can outnumber so few carriers. At 300 and 600 K the gap is too wide for the sums to give them.", "A null Seebeck coefficient at one doping is where the Fermi level would lie over 0.5 eV beyond the gap, which wasn't calculated."]}, "run_times": {"this_property": ["r²SCAN+SOC single point with band energies, 6 runs (8 atoms, 96 k-points): from 13 s (bands at 6 k-points) to 32 s (bands at 78 k-points) on 16 vCPUs (AMD EPYC), summing to 2.2 min.", "Gaussian-process model of a hybrid's correction to the bands, 3 runs: 1 s each on 4 vCPUs (AMD EPYC), summing to 3 s.", "HSE06+SOC single point with band energies, 2 runs (8 atoms, 3×3×3 k-mesh, light settings): 2.7 min (bands at 15 k-points) and 3.9 min (bands at 18 k-points) on 16 vCPUs (AMD EPYC).", "BoltzTraP2, band interpolation and Boltzmann transport (8 atoms, 4 bands, 151 irreducible k-points): 4 s on 4 vCPUs (AMD EPYC).", "BoltzTraP2, band interpolation and search for valleys (8 atoms, 4 bands, 151 irreducible k-points): 2 s on 4 vCPUs (AMD EPYC).", "Together these used 2.4 vCPU-hours."]}}